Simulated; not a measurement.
{"formula": "VHTe2", "space_group": "R3m", "property": "refractive index and optical absorption", "method": {"name": "r²SCAN+rVV10 by independent particles, moved to HSE06's gap, without excitons, local fields, phonons or spin–orbit coupling", "program": "dft", "known_error": "In our tests on 54 crystals with direct gaps over 1.2 eV, it missed the refractive index measured below the gap by 3% on average, while Abbe numbers were about a quarter too high, and absorption near the edge was often only half the measured."}, "notes": ["Local fields would lower the index and the absorption most for light polarised perpendicular to its layers. In our tests on four layered semiconductors, that index less the one within the layers was 0.2 to 0.6 too high, so a large birefringence may be half the real one, and a small one many times too small or of the wrong sign.", "The onsets share the error of HSE06's gap. In our tests on 150 semiconductors to which it gave 1 to 4 eV, HSE06 missed the measured gap by 0.3 eV on average, and was up to about 1 eV too narrow in ionic ones.", "Coordinates of k are in the reciprocal axes of the conventional cell.", "The remaining notes are on the crystal's structure and ground state.", "Without spin–orbit coupling, a narrow gap in r²SCAN+rVV10 of a compound of Sb, Te, Hg or Tl can be too wide as well as too narrow."], "caution": "Some of these results are doubtful; see the notes after them.", "values": {"refractive_index_at_long_wavelengths": 3.99, "electronic_permittivity": 15.9, "refractive_index_at_589_nm": 4.74, "refractive_index_at_589_nm_by_polarisation": {"across c": 5.14, "along c": 4.27}, "birefringence_at_long_wavelengths": 0.731, "birefringence_at_589_nm": 0.866, "abbe_number": null, "onset_of_direct_absorption_at_1_per_μm_eV": 1.74, "onset_above_band_gap_eV": 0.48, "onset_of_direct_absorption_at_10_per_μm_eV": 1.78, "direct_absorption_at_589_nm_per_μm": 49, "efficiency_of_an_ideal_solar_cell_0.5_μm_thick_by_direct_absorption_percent": 18.7}, "structure": {"cell": {"a": 3.447, "c": 21.906}, "sites": [["V", "3a", 0, 0, 0], ["H", "3a", 0, 0, 0.3331], ["Te", "3a", 0, 0, 0.5821], ["Te", "3a", 0, 0, 0.751]], "relaxed_in": "r²SCAN+rVV10", "starting_structure": "a guess, made by putting other elements into a known structure and scaling its cell"}, "ground_state": {"method": "r²SCAN+rVV10", "program": "dft", "energy_above_hull_meV_per_atom": 105, "magnetic_order": "none"}, "notes_on_the_results": {"notes": ["Every transition is moved up by 0.46 eV, which makes the least direct gap 1.74 eV, as in HSE06. The band gap in HSE06 is 1.26 eV, and without phonons nothing is absorbed between the two.", "The transition across r²SCAN+rVV10's least direct gap, at a point near k = (0.2, 0.18, 0), is allowed: its Kane energy 2|p|²/m is 1.12 eV, as a mean over polarisations (1.6 across c and 0.06 along c).", "The polarisations' onsets lie close together: their spread, from where one reaches 1 per μm to where all do, is 0.06 eV.", "Up to 9 eV, the mean ε₂, smoothed by 0.1 eV, has peaks of 19 at 2.1 eV, 28 at 3.3 eV, 19 at 4.7 eV and 6.6 at 6.4 eV.", "Light of 589 nm lies above the direct gap, so the index there is the real part of a complex one, which we haven't tested and which can change fast with the wavelength. The mean index doesn't rise from 656 nm to 486, where it is 5.52 and 4.20, so it has no Abbe number.", "Sunlight (AM1.5G) offers 37.0 mA/cm² above the band gap of 1.26 eV, of which a film 500 nm thick on a mirror, with no reflection at its front, absorbs 21.3 by direct transitions. With only the radiative loss of a perfect absorber with that gap, a film's efficiency would be 18.7%. With so indirect a gap a real film also absorbs with a phonon's help, as silicon does, and could be far more efficient.", "Spin–orbit coupling, which is left out, narrows the least direct gap by 0.16 eV, and may move the onsets by as much."]}, "run_times": {"this_property": ["HSE06 single point with band energies (4 atoms, 256 k-points, bands at 4 k-points): 22 s on 16 vCPUs (Intel Xeon).", "r²SCAN+rVV10 single point with independent-particle optics (4 atoms, 256 k-points, 44 bands, k·p interpolation between the k-points): 25 s on 4 vCPUs (Intel Xeon).", "r²SCAN+rVV10 single point with independent-particle optics (4 atoms, 256 k-points, 1 k-point for the optics, 12 empty bands): 17 s on 4 vCPUs (Intel Xeon).", "Together these used 8.7 vCPU-minutes."]}}